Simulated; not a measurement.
{"formula": "MoAs2O7", "space_group": "P2_1/c", "property": "spin–orbit splittings at the band edges", "method": {"name": "r²SCAN with spin–orbit coupling", "program": "dft", "known_error": "In our tests on 11 semiconductors with no atom heavier than tellurium, r²SCAN's split-off energies were typically 5% under the measured ones (in Carrier and Wei, arXiv:cond-mat/0403409), while its gaps are usually too narrow, and its spin splittings have had only one test against measurement (Sakano et al., arXiv:1205.3005)."}, "notes": ["The bands, and so the gap, were made self-consistent with spin–orbit coupling, with no atom moved.", "The crystal has an inversion, which with time reversal keeps every level twofold, so no band's spins are split.", "Coordinates of k are in the reciprocal axes of the conventional cell.", "The remaining notes are on the crystal's structure and ground state.", "In our tests on oxides, the gap in r²SCAN with a U missed measured ones by 0.5 eV on average, and was about as often too wide as too narrow."], "structure": {"cell": {"a": 7.682, "b": 4.54, "c": 16.697, "beta": 107.09}, "sites": [["Mo", "4e", 0.0652, -0.0001, 0.4007], ["As", "4e", 0.2347, 0.5397, 0.5582], ["As", "4e", 0.3974, 0.5544, 0.2864], ["O", "4e", 0.016, 0.2194, 0.6835], ["O", "4e", 0.0988, 0.2414, 0.525], ["O", "4e", 0.1585, 0.7469, 0.6254], ["O", "4e", 0.2164, 0.2263, 0.3763], ["O", "4e", 0.2516, 0.745, 0.4766], ["O", "4e", 0.4423, 0.1829, 0.2666], ["O", "4e", 0.4446, 0.0915, 0.106]], "relaxed_in": "r²SCAN+U+rVV10 (U = 2.7 eV on Mo)", "starting_structure": "a measured one from the Crystallography Open Database"}, "values": {"r²SCAN_gap_without_the_coupling_eV": 2.93, "r²SCAN_gap_with_the_coupling_eV": 2.91, "valence_top_at": "zone-boundary point k = (0.5, 0, 0)", "conduction_bottom_at": "zone-boundary point k = (0.5, 0.5, −0.5)", "valence_spin_splitting_meV": 0, "valence_spin_splitting_coefficient_α_eV_Å": 0, "conduction_spin_splitting_meV": 0, "conduction_spin_splitting_coefficient_α_eV_Å": 0}, "ground_state": {"method": "r²SCAN+U+rVV10", "program": "dft", "energy_above_hull_meV_per_atom": 30, "magnetic_order": "none"}, "notes_on_the_results": {"notes": ["Without the coupling, neither edge is a threefold level that lies clear of the other bands, so no split-off energy is given.", "The remaining notes are on the crystal's structure and ground state.", "An estimate puts this formula's other structure higher. It rests on a stored DFT result in the DFT code's r²SCAN+U, shifted by a fit to the scale of the DFT code's r²SCAN+U+rVV10. Only the shift depends on a structure that a learned potential relaxed."]}, "run_times": {"this_property": ["r²SCAN single point (40 atoms, 18 k-points): 25 s on 4 vCPUs (AMD EPYC).", "r²SCAN single point (40 atoms, 70 k-points): 19 s on 16 vCPUs (AMD EPYC).", "r²SCAN single point with band energies, 2 runs (40 atoms, 18 k-points): 20 s (bands at 33 k-points) and 21 s (bands at 53 k-points) on 16 vCPUs (AMD EPYC).", "r²SCAN+SOC single point with band energies (40 atoms, 18 k-points, with a search for the band edges over many further k-points): 38 s on 16 vCPUs (AMD EPYC).", "Together these used 28 vCPU-minutes."]}}